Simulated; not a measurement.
{"formula": "Ba2MnZrS6", "space_group": "P2_1/c", "property": "magnetic moments under pressure", "method": {"name": "r²SCAN, from cells of slightly less and more volume with the shape and atoms relaxed, at 0 K", "program": "dft", "known_error": "In our tests of r²SCAN on three strongly magnetic metals, the net moment's fall with pressure was within 12% of the measured one in two of them, but three times too small in YFe₂, and in 29 crystals whose d ln m/d ln V was 1 or more, another meta-GGA found no magnetic order in half, and typically differed by a factor of two in the rest."}, "notes": ["The remaining notes are on the crystal's structure and ground state.", "r²SCAN can give a metal moments that are too large, or that the real one lacks, and can choose the wrong order."], "caution": "Some of these results are doubtful; see the notes after them.", "values": {"log_moment_slope_with_log_volume": 1.27, "hydrostatic_bulk_modulus_GPa": 66.8}, "structure": {"cell": {"a": 6.925, "b": 6.852, "c": 11.93, "beta": 125.35}, "sites": [["Ba", "4e", 0.2451, 0.0267, 0.7491], ["Mn", "2a", 0, 0, 0], ["Zr", "2d", 0.5, 0, 0.5], ["S", "4e", 0.1903, 0.2312, 0.4747], ["S", "4e", 0.2405, 0.7162, 0.4733], ["S", "4e", 0.2917, 0.5032, 0.7418]], "relaxed_in": "r²SCAN", "starting_structure": "a calculated one from the Alexandria database"}, "ground_state": {"method": "r²SCAN", "program": "dft", "energy_above_hull_meV_per_atom": 93, "magnetic_order": "antiferromagnetic"}, "notes_on_the_results": {"notes": ["With 2% less and more volume (steps of 0.02 in ln V), and the shape and atoms relaxed, in the same magnetic order, the pressure changes by +1.41 and −1.26 GPa, which is a bulk modulus of 66.8 GPa. Each 1% of volume changes a by 0.30%, b by 0.37% and c by 0.31%, and the angles too.", "The integral of the spin density's size, which is 0.41 μB per atom, changes by −2.45% when squeezed and by +2.63% when stretched, so d ln m/d ln V is 1.27.", "Its elastic constants didn't settle whether the structure is mechanically stable, and these results are for it with its symmetry kept.", "The remaining notes are on the crystal's structure and ground state.", "The ground state's bands, in r²SCAN, touch or overlap only slightly, and that functional can close a real gap."]}, "run_times": {"this_property": ["r²SCAN relaxation in a fixed cell, 11 runs (40 atoms, 96 k-points, spin-polarised): from 75 s (2 steps) to 2.9 min (4 steps) on 16 vCPUs, summing to 26 min."]}}